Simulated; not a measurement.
{"formula": "TiBi2", "space_group": "Fddd", "property": "dilute substitutional solute", "of": {"solute": "Cu"}, "method": {"name": "r²SCAN supercell, relaxed in a fixed cell and corrected for its strain", "program": "dft", "known_error": "In pure non-magnetic metals, plain r²SCAN missed 22 measured heats of solution by 0.13 eV on average and up to 0.5, 32 changes of volume by 0.6 Å³ and up to 3.8, with transition metals' the worst, and 18 bindings with a vacancy by 0.07 eV and up to 0.2, and all three heats at saturation were 0.3 to 0.7 eV too high; no compound was checked."}, "notes": ["One atom of Cu took the place of one of Ti or Bi in a supercell of 48 atoms that repeats every 10.2 Å, and the atoms were relaxed in the fixed cell. Each of three unlike sites was calculated.", "An element's sites are numbered in the order in which the structure lists them.", "The values leave out spin–orbit coupling."], "structure": {"origin_choice": 2, "cell": {"a": 5.798, "b": 10.241, "c": 19.64}, "sites": [["Ti", "16g", 0.125, 0.125, 0.2513], ["Bi", "16f", 0.125, 0.292, 0.125], ["Bi", "16g", 0.125, 0.125, 0.5467]], "relaxed_in": "r²SCAN", "starting_structure": "a calculated one from the Open Quantum Materials Database"}, "values": {"replaces": "Ti", "heat_of_solution_from_its_element_eV": 1.1, "chemical_potential_of_the_replaced_atom_for_that_heat_from_its_element_eV": -0.48, "heat_of_solution_at_saturation_eV": 1.1, "change_of_volume_Å3_per_solute_atom": 2.2}, "ground_state": {"method": "r²SCAN", "program": "dft", "energy_above_hull_meV_per_atom": 2, "magnetic_order": "none"}, "notes_on_the_results": {"notes": ["Its heat of solution on Ti is 1.10 eV, counted from fcc Cu (space group Fm-3m). That is for the growth of the host that favours the solute most, with a chemical potential, counted from the element at 0 K, of −0.48 eV for Ti, in equilibrium with elemental Bi and solid Ti₈Bi₉ from the Materials Project. The heat would be 1.32 eV on Bi1 and 1.53 eV on Bi2, in the growth that favours each. None of the compounds of Cu that were calculated would form first in that growth, so the heat at saturation is the same. The higher the heat at saturation, the less dissolves.", "With the Cu on Ti, relaxing moves the nearest atoms: 2 Ti by 0.08 Å inwards; 8 Bi by between 0.01 Å inwards and 0.09 Å outwards. The Cu ends 0.36 Å off the site, and as nearest neighbours has 8 Bi at 2.82 to 3.24 Å and 2 Ti at 2.88 Å. By the cell's stress and the host's bulk modulus, each atom of Cu would swell the crystal by 2.2 Å³, or 9% of a mean atom's volume. The Cu has next to no moment.", "On Bi1 the Cu would change the volume by −11.4 Å³, and has 4 Ti at 2.98 to 3.01 Å and 3 Bi at 3.04 to 3.14 Å. On Bi2 it would change the volume by −7.8 Å³, ends 0.87 Å off the site, and has 4 Bi at 2.88 to 3.01 Å and 4 Ti at 2.96 Å.", "No site between the atoms was calculated. Each cell was relaxed again after the Cu had been pushed 0.3 Å off its place, so that no symmetry could hold it. That gained no more than 0.02 eV. A lower form may still have been missed. Zero-point motion and the entropy of vibrations are left out."]}, "run_times": {"this_property": ["Choice of a supercell: 3 s on 16 vCPUs (AMD EPYC).", "r²SCAN single point, 9 runs: from 56 s (12 atoms, 576 k-points) to 3.6 min (48 atoms, 3×3×3 k-mesh, spin-polarised) on 16 vCPUs, summing to 18 min.", "r²SCAN relaxation in a fixed cell, 9 runs (48 atoms, 3×3×3 k-mesh): from 49 s (4 steps) to 7.0 min (5 steps) on 16 vCPUs, summing to 19 min.", "Together these used 9.8 vCPU-hours.", "Its runs, timed or not, include those on the perfect crystal, but not any shared ones behind its elements' energies and its competing phases."]}}